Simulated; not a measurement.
{"formula": "MgZrAu4", "space_group": "C2/m", "property": "optical response and colour of a metal", "method": {"name": "r²SCAN", "program": "dft", "known_error": "In our tests on 21 metals, its reflectance near 633 nm missed the measured one by 4 percentage points in the median, but by 19 to 28 in copper, TiN and AuAl₂, and in an earlier test by 38 in VN."}, "notes": ["The spectrum is that of independent particles, without local fields or spin–orbit coupling. The free electrons' damping isn't calculated, but taken as 0.1 eV. The transitions between bands are smeared by 0.1 eV, and their lifetimes, which would smooth peaks and dips, are left out.", "A reflectance is a flat surface's at normal incidence, and the colour is that of its mirror reflection in daylight. They and ε are means over polarisations. The film is free-standing and has that mean ε, and the sunlight is AM1.5G. The sphere is far smaller than the wavelength, and a value for a range is a mean over photon energy.", "r²SCAN puts the filled d bands of Au too high, so any transitions from them begin too low, in a true metal by some tenths of an eV.", "The lowest plasmon is taken as the first energy at which ε₁ rises through zero with an ε₂ under 2, or under 5 if that zero is sharp. The strongest peak of energy loss can lie far higher. Over 8 eV ε₁ often grazes zero, so the plasmon can be many eV wide, and another zero could have counted. Its energy hasn't been tested against measurement."], "values": {"unscreened_plasma_energy_of_free_electrons_eV": 4.4, "least_unscreened_plasma_energy_over_polarisations_eV": 3.58, "polarisation_of_plasmon_and_onset": "in the direction in which the crystal conducts best", "lowest_plasmon_eV": 10.7, "interband_onset_eV": null, "reflectance_percent": {"450 nm": 46, "550 nm": 51, "633 nm": 48, "650 nm": 48}, "permittivity_at_633_nm": {"ε1": 6.0, "ε2": 18}, "interband_ε2": {"0.5 eV": 35, "0.75 eV": 26, "1 eV": 19, "1.25 eV": 17, "1.5 eV": 17, "2 eV": 18, "3 eV": 13, "5 eV": 11}, "colour_CIELAB": {"L*": 76, "a*": -2, "b*": 3, "C*": 4}, "sunlight_absorbed_by_an_opaque_piece_percent": 48, "daylight_through_a_10_nm_film_percent": 25, "width_of_hyperbolic_range_eV": 0.0, "absorption_of_a_small_sphere_in_water_um2_per_um3": {"400 to 700 nm": 15, "700 to 1350 nm": 6.6}, "mean_interband_ε2_from_800_to_2500_nm": 22}, "structure": {"cell": {"a": 9.401, "b": 3.543, "c": 7.048, "beta": 111.5}, "sites": [["Mg", "2a", 0, 0, 0], ["Zr", "2c", 0, 0, 0.5], ["Au", "4i", 0.3359, 0, 0.6687], ["Au", "4i", 0.3369, 0, 0.1666]], "relaxed_in": "r²SCAN", "starting_structure": "a calculated one from the Alexandria database"}, "ground_state": {"method": "r²SCAN", "program": "dft", "energy_above_hull_meV_per_atom": 30, "magnetic_order": "none"}, "notes_on_the_results": {"notes": ["The free electrons' plasma energy is 4.40 eV (4.8 at 13° from c, 4.7 along b and 3.6 at 34° from a). The plasmon is given for light polarised in the direction in which the crystal conducts best. That polarisation's ε₁ first rises through zero at 1.31 eV, but with an ε₂ of 15 that is too damped to count as a plasmon. The lowest zero that is sharp, or has little loss, is the plasmon at 10.70 eV.", "Up to 8 eV, the mean ε₂ of the transitions between bands has a local peak of 14 at 4.0 eV. For light polarised in the direction in which the crystal conducts best, the ε₂ of the transitions between bands is already over 1 at 0.3 eV, the lowest energy that is looked at, so no onset is given. A clear window, in which it stays under 1 just above the plasmon, is looked for only where the plasmon lies under 5 eV.", "At 633 nm, depending on the polarisation, the reflectance runs from 46 to 51%, a contrast of 5 points.", "The absorption of a small sphere of it in water has no strong, clear peak between 0.5 and 5 eV, but rises to 50 μm² per μm³ by 5 eV. The sphere's plasmon needs ε₁ near −3.5 and a small ε₂.", "From 2.24 eV to 3.22 eV, ε₁ is negative for one polarisation and positive for another, and that is the widest of several such stretches. But to count as hyperbolic it has to be larger in size than ε₂ in both, and no such range is 0.05 eV wide. Within that stretch it comes nearest at 2.68 eV, where ε is −0.94 + 14i along b and 4.1 + 16i nearly perpendicular to the ab plane.", "The remaining notes are on the crystal's structure and ground state.", "The crystal lies 30 meV per atom above another structure of this formula, one built by analogy with a form of MgPdAu₄, in space group Cmmm."]}, "run_times": {"this_property": ["r²SCAN single point with independent-particle optics (6 atoms, 576 k-points, 288-point k-mesh for the optics, 88 bands, k·p interpolation between the k-points): 84 s on 4 vCPUs (AMD EPYC)."]}}